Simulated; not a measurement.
{"formula": "TaCr3Pt12", "space_group": "P4/mmm", "property": "electric field gradients and quadrupole couplings", "method": {"name": "r²SCAN", "program": "dft", "known_error": "These runs use the DFT code's usual PAW data, as the ground state did."}, "notes": ["The gradients are for atoms at rest. Vzz is the tensor's principal value of largest size. A coupling is the size of eQVzz/h, for the isotope's tabulated quadrupole moment Q (Stone, IAEA, INDC(NDS)-0833, 2021). A site's number counts its element's sites in the structure's order.", "Spin–orbit coupling is left out, which can move the gradients at and beside Ta and Pt. In our tests it moved some heavy elements' by next to nothing, and Bi's in Bi₂Se₃ by over half.", "The gradients are those of the magnetic state, whose order, uneven filling of the orbitals or slight distortion can give a site a gradient or an asymmetry that the structure's symmetry forbids. Where it makes a site's atoms differ, the largest is given. An NQR line leaves out the hyperfine field of that order, which would split it.", "The remaining notes are on the crystal's structure and ground state.", "r²SCAN puts the magnetic metals Cr, Fe and Co too low in energy beside many of their compounds, so one that has been made can seem unstable, most of all where that element is among its competing phases.", "r²SCAN can give a metal moments that are too large, or that the real one lacks, and can choose the wrong order."], "caution": "Some of these results are doubtful; see the notes after them.", "structure": {"cell": {"a": 3.922, "c": 15.654}, "sites": [["Ta", "1a", 0, 0, 0], ["Cr", "1b", 0, 0, 0.5], ["Cr", "2g", 0, 0, 0.2563], ["Pt", "1c", 0.5, 0.5, 0], ["Pt", "1d", 0.5, 0.5, 0.5], ["Pt", "2h", 0.5, 0.5, 0.251], ["Pt", "4i", 0, 0.5, 0.1245], ["Pt", "4i", 0, 0.5, 0.3769]], "relaxed_in": "r²SCAN", "starting_structure": "a guess, made by putting other elements into another crystal's structure, and relaxing or resizing it with learned potentials"}, "values": {"sites": {"Ta": {"Vzz_1e21_V_per_m2": -3.42, "asymmetry": 0.0, "isotope": "181Ta", "quadrupole_coupling_size_MHz": 262, "highest_NQR_line_MHz": 56.1}, "Cr1": {"Vzz_1e21_V_per_m2": 0.37, "asymmetry": 0.0, "isotope": "53Cr", "quadrupole_coupling_size_MHz": 1.33, "highest_NQR_line_MHz": 0.667}, "Cr2": {"Vzz_1e21_V_per_m2": -1.26, "asymmetry": 0.0, "isotope": "53Cr", "quadrupole_coupling_size_MHz": 4.57, "highest_NQR_line_MHz": 2.28}, "Pt1": {"Vzz_1e21_V_per_m2": -7.36, "asymmetry": 0.0, "Vzz_axis": "along c"}, "Pt2": {"Vzz_1e21_V_per_m2": -2.21, "asymmetry": 0.0, "Vzz_axis": "along c"}, "Pt3": {"Vzz_1e21_V_per_m2": -3.67, "asymmetry": 0.0, "Vzz_axis": "along c"}, "Pt4": {"Vzz_1e21_V_per_m2": -4.41, "asymmetry": 0.2, "Vzz_axis": "at right angles to c"}, "Pt5": {"Vzz_1e21_V_per_m2": -3.76, "asymmetry": 0.1, "Vzz_axis": "at right angles to c"}}}, "ground_state": {"method": "r²SCAN", "program": "dft", "energy_above_hull_meV_per_atom": 10, "magnetic_order": "ferromagnetic"}, "notes_on_the_results": {"notes": ["By Löwdin's projections in the DFT code, Pt1's d orbitals hold 8.92 electrons, and dxy + dx²−y² − (dxz + dyz)/2 − dz² is −0.04, with z along the axis of Vzz; Pt4's d orbitals hold 8.95 electrons, and dxy + dx²−y² − (dxz + dyz)/2 − dz² is +0.01, with z along the axis of Vzz; Pt5's d orbitals hold 8.96 electrons, and dxy + dx²−y² − (dxz + dyz)/2 − dz² is +0.05, with z along the axis of Vzz. These counts move charge from anions to cations, so they compare only between sites with like neighbours, and to about 0.03 electron. A positive imbalance makes Vzz more positive, but uneven p orbitals, which aren't counted, often outweigh it.", "The gradient at Pt1, Pt2, Pt3, Pt4 and Pt5 is what is left of large parts that cancel.", "At Ta, Cr1 and Cr2, a coarser mesh of k-points may change the gradient by up to a quarter, or by 0.04 × 10²¹ V/m² where it is small.", "We haven't compared a gradient at Pt1, Pt2, Pt3, Pt4 and Pt5 with measurement, so the known error doesn't cover it."]}, "run_times": {"this_property": ["r²SCAN single point with electric field gradients (16 atoms, 768 k-points, spin-polarised): 2.2 min on 16 vCPUs (Intel Xeon).", "r²SCAN single point with electric field gradients on a coarser k-mesh as a check (16 atoms, 392 k-points, spin-polarised): 2.3 min on 4 vCPUs (Intel Xeon).", "r²SCAN single point (16 atoms, 1,152 k-points, spin-polarised): 3.1 min on 16 vCPUs (Intel Xeon).", "Together these used 95 vCPU-minutes."]}}